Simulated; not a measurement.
{"formula": "InF3", "space_group": "Cmcm", "property": "Bader charges", "method": {"name": "r²SCAN, with Bader's analysis of the density", "program": "our DFT code", "known_error": "In our tests on over 100 crystals, our DFT code's and VASP's mean charges of an element differed by 0.01 e in the median, and by about 0.3 e at most, in perchlorates, where our DFT code's match a calculation with all the electrons."}, "notes": ["A Bader charge is not an oxidation state: in a salt it's usually smaller, and in an alloy it also counts how the atoms share the space.", "Our own script averages the atoms' charges, and gives any maximum of the density on a bond between two like atoms of a non-metal or metalloid to those atoms.", "The remaining notes are on the crystal's structure and ground state.", "The gap of a halide in r²SCAN is typically 25 to 35% too narrow, by our tests."], "values": {"mean_charges_e": {"In": 2.25, "F": -0.75}, "mean_basin_volumes_Å3": {"In": 11.1, "F": 16.2}}, "structure": {"cell": {"a": 7.946, "b": 13.572, "c": 7.974}, "sites": [["In", "4a", 0, 0, 0], ["In", "8d", 0.25, 0.25, 0], ["F", "4c", 0, 0.0436, 0.25], ["F", "8f", 0, 0.2808, 0.0536], ["F", "8g", 0.208, 0.7157, 0.25], ["F", "16h", 0.1831, 0.105, 0.5492]], "relaxed_in": "r²SCAN", "starting_structure": "a guess, made by putting other elements into another crystal's structure, and relaxing or resizing it with learned potentials"}, "ground_state": {"method": "r²SCAN", "program": "our DFT code", "energy_above_hull_meV_per_atom": 12, "magnetic_order": "none"}, "notes_on_the_results": {"notes": ["The basins leave out 17% of the cell, where the density is under 0.001 electrons per bohr³.", "The remaining notes are on the crystal's structure and ground state.", "The crystal lies 12 meV per atom above another structure of this formula, a measured one (COD 1535574) in space group R-3c."]}, "run_times": {"this_property": ["Our DFT code, r²SCAN single point with Bader charges (24 atoms, 96 k-points): 7 s on 16 vCPUs (AMD EPYC)."]}}